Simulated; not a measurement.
{"formula": "SrRhPdBi2", "space_group": "P2_1/m", "property": "optical response and colour of a metal", "method": {"name": "r²SCAN+rVV10", "program": "dft", "known_error": "In our tests on 21 metals, its reflectance near 633 nm missed the measured one by 4 percentage points in the median, but by 19 to 28 in copper, TiN and AuAl₂, and in an earlier test by 38 in VN."}, "notes": ["The spectrum is that of independent particles, without local fields or spin–orbit coupling. The free electrons' damping isn't calculated, but taken as 0.1 eV. The transitions between bands are smeared by 0.1 eV, and their lifetimes, which would smooth peaks and dips, are left out.", "A reflectance is a flat surface's at normal incidence, and the colour is that of its mirror reflection in daylight. They and ε are means over polarisations. The film is free-standing and has that mean ε, and the sunlight is AM1.5G. The sphere is far smaller than the wavelength, and a value for a range is a mean over photon energy.", "The lowest plasmon is taken as the first energy at which ε₁ rises through zero with an ε₂ under 2, or under 5 if that zero is sharp. The strongest peak of energy loss can lie far higher. Over 8 eV ε₁ often grazes zero, so the plasmon can be many eV wide, and another zero could have counted. Its energy hasn't been tested against measurement."], "values": {"unscreened_plasma_energy_of_free_electrons_eV": 3.99, "least_unscreened_plasma_energy_over_polarisations_eV": 1.65, "polarisation_of_plasmon_and_onset": "in the direction in which the crystal conducts best", "lowest_plasmon_eV": 11.04, "interband_onset_eV": null, "reflectance_percent": {"450 nm": 40, "550 nm": 48, "633 nm": 54, "650 nm": 56}, "permittivity_at_633_nm": {"ε1": -4.1, "ε2": 11}, "interband_ε2": {"0.5 eV": 50, "0.75 eV": 30, "1 eV": 31, "1.25 eV": 25, "1.5 eV": 17, "2 eV": 11, "3 eV": 7.8, "5 eV": 7.7}, "plasmonic_quality_−ε1/ε2_at_633_nm": 0.37, "colour_CIELAB": {"L*": 75, "a*": 3, "b*": 9, "C*": 10}, "sunlight_absorbed_by_an_opaque_piece_percent": 42, "daylight_through_a_10_nm_film_percent": 41, "width_of_hyperbolic_range_eV": 0.0, "absorption_of_a_small_sphere_in_water_um2_per_um3": {"400 to 700 nm": 26, "700 to 1350 nm": 6.3}, "mean_interband_ε2_from_800_to_2500_nm": 28}, "structure": {"cell": {"a": 4.847, "b": 4.697, "c": 10.801, "beta": 92.15}, "sites": [["Sr", "2e", 0.2371, 0.25, 0.2377], ["Rh", "2e", 0.8091, 0.25, 1.0014], ["Pd", "2e", 0.26, 0.25, 0.6358], ["Bi", "2e", 0.2913, 0.25, 0.8866], ["Bi", "2e", 0.7503, 0.25, 0.5031]], "relaxed_in": "r²SCAN+rVV10", "starting_structure": "a calculated one, made by putting other elements into a structure from the Materials Project or the Crystallography Open Database and relaxing it with the learned potential PET-OMat"}, "ground_state": {"method": "r²SCAN+rVV10", "program": "dft", "energy_above_hull_meV_per_atom": 27, "magnetic_order": "none"}, "notes_on_the_results": {"notes": ["The free electrons' plasma energy is 3.99 eV (4.9 along b, 4.6 along a and 1.6 along c). The plasmon is given for light polarised in the direction in which the crystal conducts best. That polarisation's ε₁ first rises through zero at 3.06 eV, but with an ε₂ of 7.0 that is too damped to count as a plasmon. The lowest zero that is sharp, or has little loss, is the plasmon at 11.04 eV.", "Up to 8 eV, the mean ε₂ of the transitions between bands has a local peak of 8.7 at 4.1 eV. For light polarised in the direction in which the crystal conducts best, the ε₂ of the transitions between bands is already over 1 at 0.3 eV, the lowest energy that is looked at, so no onset is given. A clear window, in which it stays under 1 just above the plasmon, is looked for only where the plasmon lies under 5 eV.", "At 633 nm, by axis, ε is −6.7 + 9.6i along b, −5.2 + 11i at 26° from a and −0.36 + 12i at 28° from c. Depending on the polarisation, the reflectance runs from 49 to 60%, a contrast of 11 points.", "The absorption of a small sphere of it in water has no strong, clear peak between 0.5 and 5 eV, but rises to 56 μm² per μm³ by 5 eV. The sphere's plasmon needs ε₁ near −3.5 and a small ε₂.", "From 2.24 eV to 3.28 eV, ε₁ is negative for one polarisation and positive for another, and that is the widest of several such stretches. But to count as hyperbolic it has to be larger in size than ε₂ in both, and no such range is 0.05 eV wide. Within that stretch it comes nearest at 2.52 eV, where ε is −4.1 + 9.5i nearly perpendicular to the bc plane and 3.1 + 8.2i at 3° from c."]}, "run_times": {"this_property": ["r²SCAN+rVV10 single point with independent-particle optics (10 atoms, 252 k-points, 126-point k-mesh for the optics, 177 bands, k·p interpolation between the k-points): 46 s on 16 vCPUs (AMD EPYC)."]}}